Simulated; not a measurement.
{"step": "MoO2I2* + BH2* → MoO2I* + BH2I*", "face": "Mo(321)", "about": "Part of a network of reactions for the thermal atomic layer deposition of Mo on itself. The slab was cut from the crystal at rev-vdW-DF2's lattice (a = 3.149 Å), and is 8.2 Å thick, with its lowest 45% of atoms held. It has narrow (110) terraces, between close-packed steps. In rev-vdW-DF2's tests of this slab with Cl, CO and an adatom, a finer k-mesh than the energies' moved an energy of adsorption by up to 0.02 eV (0.9%), a wider cell (where the site was the same) by 0.010 eV (0.5%), and more held layers by 0.007 eV (0.4%), where the percentages are of those energies' mean size.", "method": "Plane-wave PAW DFT in our DFT code. rev-vdW-DF2 made the structures and vibrations, from starts that learned potentials proposed, and r²SCAN+rVV10, optB88-vdW and RPBE are single points on those structures. optB88-vdW is close kin to rev-vdW-DF2, so their agreement shows little, and RPBE has no dispersion, so it binds large fragments too weakly. A star marks what is adsorbed. Each fragment is alone in its cell on a clean face, where a film that grows is crowded and rough. Energies are electronic, with no zero-point energy unless they say so. The slab is Mo66, with its lowest 30 atoms held, in a cell of 1.11 nm² by 25 Å, with a dipole correction. Its k-mesh is 2×2 shifted for structures and 3×3 for energies, which are extrapolated from a Gaussian smearing of 0.2 eV. Each energy had a search for lower electronic states. rev-vdW-DF2's also tested for a magnet, and the other methods have spin only where it found one. Wavenumbers are with the slab held still, so by the reduced mass the stretch of a bond to one of its atoms is too low, by up to about half where that atom is much the lighter. Reactants and products are each at their lowest found, and apart, from runs that aren't among those timed here. For a metal complex that any cycle doses, a whole silane, H2, O2, O3 and N2O, that is only among the forms in which it lands from the gas. Atoms count as bonded within 1.22 times the sum of their covalent radii plus 0.1 Å, and hollows of different stacking aren't told apart.", "search": "The learned potential PET-MAD began 36 scans and 80 guesses with the bonds half made, and refined the lowest. DFT tried 1 of the lowest paths, and a lower one may exist. Moves between sites and conformers are taken to be faster than the step. One calculator jumped between all these structures, which is the likely cause of any warning on its trajectory's energy.", "known_errors": ["Against 15 barriers of small molecules on Ru, Rh, Ir and NiAl, derived from measurements (three are those of functionals that match molecular beams, one of them RPBE), the mean absolute error was 0.41 eV (46% of the mean size) in rev-vdW-DF2, 0.50 (55%) in r²SCAN+rVV10, 0.35 (39%) in optB88-vdW and 0.16 (18%) in RPBE. On average rev-vdW-DF2 put the 7 from the gas 0.56 eV (77%) too low, the 5 splittings on the surface 0.29 eV (31%) too low and the 3 recombinations 0.28 eV (22%) too high. In rev-vdW-DF2, 29 differences between them of over 0.2 eV (0.87 on average) were 58% off, and 86% had the right sign. So rev-vdW-DF2 missed our pass mark (0.2 eV and 25%, with differences under 50% off and 85% right in sign). RPBE met it. Trends between faces are barely tested. No measured case had a halogen, a precursor or a large ligand, or was on Mo or a silicide.", "In all 26 whole reactions that were checked against tabulated enthalpies (of metal halides, carbonyls and RuO₄), all four methods put the way from the gaseous precursor to the film too far uphill, by a mean 1.6 to 1.9 eV a molecule (47% to 57% of the mean size). Their spread doesn't show this error, and how it's shared among the steps is unknown.", "A random 162 steps were searched again on PET-MAD alone, about three times as hard and from another seed. In rev-vdW-DF2 its top was over 0.1 eV lower (about 14% of a typical barrier) in 24, and that much higher in 11. Only 10 of the lower ones were converged saddles that lead to the products, and those were at most 0.5 eV lower.", "As a test of the program alone, VASP made r²SCAN+rVV10 single points on the same structures for 1099 steps of smaller fragments without spin. Its barriers differed from our DFT code's by a mean 0.004 eV (0.6% of their mean size), and by at most 0.03."], "outcome": "On the lowest proposed path DFT couldn't converge this step's saddle, so the barrier is only an estimate, which may be too high or too low. The top is no stationary point: DFT relaxed it with its reacting coordinates held where PET-MAD's path was highest, and with springs on any other bond within the adsorbate that was about to part. ", "reaction_energy_eV": {"rev-vdW-DF2": 1.18, "r²SCAN+rVV10": 1.32, "optB88-vdW": 1.14, "RPBE": 1.24, "range": "0.18 eV, 15% of their mean size (0.18 eV without RPBE)", "signs": "agree"}, "in_rev-vdW-DF2": {"apart": {"MoO2I2*": "Mo to 6 Mo; I to 1 Mo; I to 3 Mo; O to 3 Mo; O to 2 Mo", "BH2*": "B to 4 Mo; H to 1 Mo (×2)", "MoO2I*": "Mo to 5 Mo; I to 3 Mo; O to 2 Mo; O to 3 Mo", "BH2I*": "B to 3 Mo; H to 1 Mo (×2); I to 2 Mo"}, "at_the_top": {"bonds_to_the_slab_Å": {"Mo1–Mo(s)": [2.6, 2.6, 2.68, 2.84, 3.26, 3.33], "I2–Mo(s)": [2.81], "I3–Mo(s)": [2.81], "O4–Mo(s)": [2.06, 2.11, 2.22], "O5–Mo(s)": [1.96, 2.07], "B6–Mo(s)": [2.32, 2.33, 2.4], "H7–Mo(s)": [2.0], "H8–Mo(s)": [1.98]}, "own_bonds_Å": {"Mo1–I3": 2.79, "Mo1–O4": 2.04, "Mo1–O5": 2.29, "I2–B6": 2.18, "B6–H7": 1.26, "B6–H8": 1.27}, "bader_charge_e": -2.61, "bader_charges_e": {"Mo1": 0.66, "I2": -0.29, "I3": -0.43, "O4": -1.11, "O5": -1.04, "B6": 0.65, "H7": -0.53, "H8": -0.53}, "work_function_eV": {"clean": 4.45, "with_it": 4.43}, "d_band_centre_of_the_bonded_atoms_when_clean_eV": -0.19, "largest_move_of_a_slab_atom_Å": 0.32, "wavenumbers_cm-1": "7i 34 60 66 89 107 117 158 202 226 274 288 350 372 479 500 547 552 579 868 1042 1185 1973 2139"}}, "run_times": ["a search for a fragment's poses with the learned potential PET-MAD (71 atoms): 1,011 s on 16 vCPUs (AMD EPYC).", "a search for a step's saddles with the learned potential PET-MAD (74 atoms): 1,616 s on 16 vCPUs (Intel Xeon).", "rev-vdW-DF2 search for a saddle and its ends in our DFT code, with the learned potential PET-MAD choosing the steps (74 atoms): 654 s on 16 vCPUs (Intel Xeon).", "rev-vdW-DF2 relaxation of a slab in our DFT code (66 atoms): 29 s on 16 vCPUs (AMD EPYC).", "rev-vdW-DF2 single point on a slab in our DFT code, with a search for lower electronic states, 3 runs (66 to 74 atoms): 16 to 380 s each on 16 vCPUs (AMD EPYC).", "r²SCAN+rVV10 single point on a slab in our DFT code, with a search for lower electronic states, 2 runs (66 to 74 atoms): 117 to 229 s each on 16 vCPUs (AMD EPYC, Intel Xeon).", "optB88-vdW single point on a slab in our DFT code, with a search for lower electronic states, 2 runs (66 to 74 atoms): 36 to 117 s each on 16 vCPUs (AMD EPYC).", "RPBE single point on a slab in our DFT code, with a search for lower electronic states, 2 runs (66 to 74 atoms): 34 to 72 s each on 16 vCPUs (AMD EPYC).", "rev-vdW-DF2 force constants of an adsorbate by finite differences in our DFT code, 2 runs (74 atoms): 386 to 1,196 s each on 16 vCPUs (AMD EPYC, Intel Xeon)."]}